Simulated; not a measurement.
{"formula": "Ca4BiS2", "space_group": "Cmcm", "property": "altermagnetism and spin splitting", "method": {"name": "r²SCAN+rVV10", "program": "dft", "known_error": "Its classing of a given order agreed with a second analysis for all 137 antiferromagnets in our tests, so it is as sure as the calculated order and structure."}, "notes": ["The values leave out spin–orbit coupling.", "The remaining notes are on the crystal's structure and ground state.", "Without spin–orbit coupling, the gap in r²SCAN+rVV10 of a compound of Pb, Bi or Po can be far wider than the real one, as it is in PbTe and Bi₂Te₃.", "r²SCAN+rVV10 can choose the wrong magnetic order, or give one to a crystal that really has none."], "caution": "The crystal's structure or ground state is in some doubt; see the notes after the results.", "structure": {"cell": {"a": 4.236, "b": 13.326, "c": 13.654}, "sites": [["Ca", "4a", 0, 0, 0], ["Ca", "4c", 0, 0.4337, 0.25], ["Ca", "8f", 0, 0.2661, 0.6199], ["Bi", "4c", 0, 0.1096, 0.25], ["S", "8f", 0, 0.367, 0.0554]], "relaxed_in": "r²SCAN+rVV10", "starting_structure": "a calculated one from the Alexandria database"}, "values": {"is_altermagnet": false, "largest_spin_moment_within_a_sphere_μB": 0.07}, "ground_state": {"method": "r²SCAN+rVV10", "program": "dft", "energy_above_hull_meV_per_atom": 78, "magnetic_order": "antiferromagnetic"}, "notes_on_the_results": {"notes": ["In the calculated order, spins are parallel out to 4.24 Å, and opposed in all of the Ca2–Ca3 pairs at 4.38 Å and in none at 5.52 Å. An element's sites are numbered as they come in the structure. The real crystal's pattern can be another.", "It isn't an altermagnet, since a translation takes one spin's atoms to the other's, which makes the two spins' bands the same at every k-point. None of the orders that were searched is one.", "The remaining notes are on the crystal's structure and ground state.", "The ground state's band edges weren't searched for again with spin–orbit coupling, so its gap with that may be too wide."]}}